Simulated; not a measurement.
{"formula": "La4CoPt", "space_group": "C2/c", "property": "plasma frequency and Fermi velocity", "method": {"name": "r²SCAN", "program": "The DFT code and BoltzTraP2 26.3.1", "known_error": "In our tests on 28 metals, its plasma frequencies missed the measured ones by 13% in the median and were mostly too high, most of all in the magnets Fe and FeSn, at 1.7 and 2.6 times the measured."}, "notes": ["BoltzTraP2 interpolated the bands from 472 irreducible k-points. The sums over the Fermi surface are at 300 K, without spin–orbit coupling. The plasma frequency is Drude's, unscreened. All electrons are taken to have one mean free path λ, which isn't calculated. Correlations that make electrons heavier are left out.", "The remaining notes are on the crystal's structure and ground state.", "r²SCAN puts the magnetic metals Cr, Fe and Co too low in energy beside many of their compounds, so one that has been made can seem unstable, most of all where that element is among its competing phases."], "values": {"plasma_frequency_eV": 1.81, "rms_fermi_velocity_1e5_m_per_s": 2.22, "resistivity_times_mean_free_path_1e-16_ohm_m2": 35.4, "lowest_plasma_frequency_eV": 1.61, "highest_plasma_frequency_eV": 2.04, "resistivity_times_mean_free_path_along_best_axis_1e-16_ohm_m2": 29.4, "resistivity_times_mean_free_path_along_worst_axis_1e-16_ohm_m2": 42.0}, "structure": {"cell": {"a": 14.82, "b": 7.071, "c": 7.248, "beta": 109.53}, "sites": [["La", "8f", 0.1246, 0.0482, 0.0349], ["La", "8f", 0.1302, 0.4577, 0.644], ["Co", "4c", 0.25, 0.25, 0], ["Pt", "4e", 0, 0.264, 0.25]], "relaxed_in": "r²SCAN", "starting_structure": "a calculated one from the Alexandria database"}, "ground_state": {"method": "r²SCAN", "program": "dft", "energy_above_hull_meV_per_atom": 54, "magnetic_order": "none"}, "notes_on_the_results": {"notes": ["The plasma frequency is 2.04 eV at 21° from [10−1], 1.77 along b and 1.61 at 18° from [101], with a root mean square of 1.81. On their own k-mesh, these sums have 0.76 states per eV and atom at the Fermi level.", "The resistivity times λ is 29.4 × 10⁻¹⁶ Ω m² at 23° from c, 37.2 along b and 42.0 at 14° from [101], with a harmonic mean of 35.4."]}, "run_times": {"this_property": ["r²SCAN single point with band energies, 5 runs (12 atoms, 147 k-points): from 16 s (bands at 72 k-points) to 66 s (bands at 320 k-points) on 16 vCPUs (AMD EPYC), summing to 3.5 min.", "BoltzTraP2, band interpolation and Boltzmann transport, 3 runs (12 atoms, 8 bands): from 4 s (72 irreducible k-points) to 4 s (472 irreducible k-points) on 4 vCPUs (AMD EPYC), summing to 12 s.", "Together these used 57 vCPU-minutes."]}}